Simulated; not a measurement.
{"formula": "ZnV3O(PO4)3", "space_group": "P2_1/m", "property": "relaxed structure and formation energy", "method": {"name": "r²SCAN+U (U = 1 eV on V)", "program": "dft", "known_error": "On oxides and halides with a U in our tests, it missed measured formation enthalpies by 0.03 eV per atom and volumes by 1% on average. Its competing phases and elements may have used any of our builds. Put on one zero, their energies agreed within 0.13 meV per atom in nine of ten, but about one magnetic run in fifty ended in another state."}, "notes": ["A learned potential took the relaxation's first steps, and DFT finished it. No distortion of lower symmetry was looked for, except any that an order of spins or orbitals brings, so the crystal may be unstable against one.", "The hull is built from a list of measured and predicted phases of these elements, in the same method. Most of those were relaxed by a learned potential and then loosely by DFT, which in a few left the potential's cell as it was.", "The energies of the metals with a U, and of O₂, F₂ and Cl₂, each have a shift that is fitted to measured formation enthalpies.", "A label such as V1 counts that element's sites, in the structure's order.", "The formation energy is relative to hcp Zn, V's fitted energy, black P (measured enthalpies usually start from red P or else from white P, which lies higher) and O₂'s fitted energy.", "In our tests on oxides, the gap in r²SCAN with a U missed measured ones by 0.5 eV on average, and was about as often too wide as too narrow.", "r²SCAN+U can choose the wrong magnetic order, or give one to a crystal that really has none."], "caution": "Some of these results are doubtful; see the notes after them.", "structure": {"cell": {"a": 7.55, "b": 6.409, "c": 9.812, "beta": 101.03}, "sites": [["Zn", "2e", 0.3768, 0.25, 0.8006], ["V", "2a", 0, 0, 0], ["V", "2e", 0.3501, 0.25, 0.2061], ["V", "2e", 0.7825, 0.25, 0.4227], ["P", "2e", 0.2188, 0.25, 0.5054], ["P", "2e", 0.6735, 0.25, 0.096], ["P", "2e", 0.7333, 0.25, 0.7571], ["O", "2e", 0.0277, 0.25, 0.4168], ["O", "2e", 0.1201, 0.25, 0.0985], ["O", "2e", 0.3493, 0.25, 0.4043], ["O", "2e", 0.4798, 0.25, 0.0104], ["O", "2e", 0.6257, 0.25, 0.2433], ["O", "2e", 0.7737, 0.25, 0.6117], ["O", "2e", 0.9147, 0.25, 0.8618], ["O", "4f", 0.2171, 0.5512, 0.9144], ["O", "4f", 0.2506, 0.0654, 0.6082], ["O", "4f", 0.3838, 0.5645, 0.2166]], "relaxed_in": "r²SCAN+U (U = 1 eV on V)", "before_relaxation": {"source": "a calculated one from the Alexandria database", "space_group": "P2_1/m", "cell": {"a": 7.773, "b": 6.428, "c": 9.945, "beta": 101.01}, "sites": [["Zn", "2e", 0.3727, 0.25, 0.8009], ["V", "2a", 0, 0, 0], ["V", "2e", 0.3558, 0.25, 0.1986], ["V", "2e", 0.7831, 0.25, 0.4241], ["P", "2e", 0.2171, 0.25, 0.5035], ["P", "2e", 0.6744, 0.25, 0.0978], ["P", "2e", 0.7285, 0.25, 0.7574], ["O", "2e", 0.0261, 0.25, 0.423], ["O", "2e", 0.1164, 0.25, 0.097], ["O", "2e", 0.3393, 0.25, 0.4002], ["O", "2e", 0.4831, 0.25, 0.0127], ["O", "2e", 0.6271, 0.25, 0.2446], ["O", "2e", 0.7626, 0.25, 0.6122], ["O", "2e", 0.9065, 0.25, 0.8603], ["O", "4f", 0.2194, 0.5497, 0.9134], ["O", "4f", 0.2522, 0.0654, 0.6072], ["O", "4f", 0.3866, 0.5628, 0.2146]]}}, "values": {"formation_energy_eV_per_atom": -2.428, "energy_above_hull_meV_per_atom": 70, "band_gap_eV": 1.01, "gap_is_direct": true, "least_direct_gap_eV": 1.01, "density_g_per_cm3": 3.7, "volume_Å3_per_atom": 11.65, "magnetic_order": "ferrimagnetic", "kind_of_order_is_decided_in_this_method": false, "net_moment_μB_per_formula_unit": 2.0, "dimensions_of_bonding": 3, "is_polar": false, "nearest_neighbours_Å": {"P–O": 1.51, "V–O": 1.85, "Zn–O": 2.06}, "neighbours": {"Zn": "7 O (5 at 2.06 to 2.28 and 2 at 2.64 Å)", "V1": "6 O (2 at 2.00, 2 at 2.01 and 2 at 2.12 Å) [VO₆ octahedron, angles 76 to 104°]", "V2": "6 O (5 at 1.85 to 2.04 and 1 at 2.32 Å) [VO₆ octahedron, uneven bonds, angles 65 to 113°]", "V3": "5 O at 1.86 to 2.05 Å", "P1, P2 and P3": "4 O at 1.51 to 1.56 Å", "O1, O3 and O6": "1 P at 1.51 to 1.54 Å and 1 V at 1.86 to 1.95 Å (P–O–V 141 to 171°)", "O2": "3 V (1 at 1.85 and 2 at 2.00 Å)", "O4": "1 P at 1.54 Å, 1 Zn at 2.06 Å (P–O–Zn 133°) and 1 V at 2.32 Å", "O5 and O7": "1 P at 1.55 to 1.56 Å and 2 V at 1.92 to 2.12 Å", "O8": "1 P at 1.53 Å, 1 V at 2.01 Å (P–O–V 131°) and 1 Zn at 2.64 Å", "O9 and O10": "1 P at 1.53 to 1.54 Å, 1 V at 2.03 to 2.05 Å and 1 Zn at 2.20 to 2.28 Å"}, "shortest_distances_of_other_pairs_Å": {"Zn–P": 2.8, "V–V": 3.2, "Zn–V": 3.82}, "lowest_mixture_of_other_formulas": [{"formula": "Zn3V4(PO4)6", "space_group": "P-1", "share_of_atoms": 0.463, "formation_energy_eV_per_atom": -2.454, "structure_is_from": "the Materials Project"}, {"formula": "VPO4", "space_group": "Cmcm", "share_of_atoms": 0.45, "formation_energy_eV_per_atom": -2.574, "structure_is_from": "the Materials Project"}, {"formula": "ZnV2O4", "space_group": "I4_1/a", "share_of_atoms": 0.087, "formation_energy_eV_per_atom": -2.34, "structure_is_from": "the Materials Project"}], "energy_above_that_mixture_meV_per_atom": 70}, "notes_on_the_results": {"notes": ["Through its 7 O, Zn shares edges with 2 P, and corners with 7 V and 3 P. Through its 6 O, V1 shares edges with 2 V, and corners with 2 Zn, 2 V (V–O–V 124°) and 4 P. Through its 6 O, V2 shares an edge with 1 P, and corners with 3 Zn, 3 V (V–O–V 124 to 126°) and 3 P. Through its 5 O, V3 shares corners with 2 Zn, 1 V (V–O–V 126°) and 5 P. Through its 4 O, P1 shares an edge with 1 Zn, and corners with 4 V. Through its 4 O, P2 shares an edge with 1 V, and corners with 3 Zn and 3 V. Through its 4 O, P3 shares an edge with 1 Zn, and corners with 5 V.", "No other structure of this formula was found to lie lower.", "The magnetic order is undecided, since the lowest states are too close to rank with confidence.", "Occupations of the d shells' natural orbitals, out of 1 for each spin, with U = 1 eV on V: V1, majority 0.99, 0.98, 0.30, 0.19, 0.13 and minority 0.21, 0.17, 0.10, 0.06, 0.05; V2, majority 0.99, 0.98, 0.27, 0.19, 0.16 and minority 0.21, 0.17, 0.11, 0.08, 0.06; V3, majority 0.99 × 2, 0.21, 0.19, 0.17 and minority 0.19, 0.16, 0.13, 0.08, 0.07.", "The electrons with a U may settle in several states, and this is the lowest that a search found in this cell.", "The band gap is direct, at Γ. Both edges of the gap belong to the majority spin. The valence bands are as high at the zone-boundary point k = (0.5, 0, −0.5), to within 0.01 eV. The conduction bands are as low at the zone-boundary point k = (0, 0, 0.5), to within 0.01 eV. Here k is in the reciprocal axes of the conventional cell."]}, "run_times": {"relaxation_and_ground_state": ["The learned potential PET-OMat, first guess at the structure, which DFT may not use (40 atoms): 30 s on 4 vCPUs (AMD EPYC).", "r²SCAN+U single point, 48 runs: from 10 s (40 atoms, 18 k-points, spin-polarised) to 71 s (40 atoms, 48 k-points, spin-polarised, light settings) on 16 vCPUs, summing to 22 min.", "r²SCAN+U single point, 2 runs (40 atoms, 12 k-points, spin-polarised, light settings): 25 to 35 s each on 4 vCPUs (Intel Xeon).", "r²SCAN+U search for the lowest filling of the orbitals, 2 runs (40 atoms, 8 k-points, spin-polarised, light settings): 53 s to 11 min each on 4 vCPUs (Intel Xeon).", "r²SCAN+U relaxation, 2 runs (40 atoms, spin-polarised): 23 s (48 k-points, 2 steps) and 34 s (18 k-points, 7 steps) on 16 vCPUs.", "r²SCAN+U single point with band energies, 2 runs (40 atoms, 96 k-points, spin-polarised): 31 s (bands at 25 k-points) and 63 s (bands at 77 k-points) on 16 vCPUs (AMD EPYC).", "Together these used 7.5 vCPU-hours."]}}